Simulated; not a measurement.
{"formula": "ErNi4Au", "space_group": "F-43m", "property": "optical response and colour of a metal", "method": {"name": "r²SCAN", "program": "our DFT code", "known_error": "In our tests on 21 metals, its reflectance near 633 nm missed the measured one by 4 percentage points in the median, but by 19 to 28 in copper, TiN and AuAl₂, and in an earlier test by 38 in VN."}, "notes": ["The spectrum is that of independent particles, without local fields or spin–orbit coupling. The free electrons' damping isn't calculated, but taken as 0.1 eV. The transitions between bands are smeared by 0.1 eV, and their lifetimes, which would smooth peaks and dips, are left out.", "A reflectance is a flat surface's at normal incidence, and the colour is that of its mirror reflection in daylight. They and ε are means over polarisations. The film is free-standing and has that mean ε, and the sunlight is AM1.5G. The sphere is far smaller than the wavelength, and a value for a range is a mean over photon energy.", "These are the figures of the magnetic order that is given, and can change much with that order. The plasma energy and colour can be far off if the moments are false. The 4f electrons of Er are held in the core, so every transition from or to them is missing.", "The lowest plasmon is taken as the first energy at which ε₁ rises through zero with an ε₂ under 2, or under 5 if that zero is sharp.", "The remaining notes are on the crystal's structure and ground state.", "Er is calculated as trivalent, with its 4f electrons held in the core, so their moment and levels are left out. Its PAW file is pslibrary's, regenerated with an added f projector that was set by agreement with VASP.", "The ground state's values with spin–orbit coupling are our DFT code's without it, plus the changes that VASP finds in r²SCAN, since our DFT code can't add it with our PAW files that hold 4f electrons in the core."], "caution": "The crystal's structure or ground state is in some doubt; see the notes after the results.", "structure": {"cell": {"a": 6.881}, "sites": [["Er", "4a", 0, 0, 0], ["Ni", "16e", 0.6242, 0.6242, 0.6242], ["Au", "4c", 0.25, 0.25, 0.25]], "relaxed_in": "r²SCAN", "starting_structure": "a calculated one from the Materials Project"}, "values": {"unscreened_plasma_energy_of_free_electrons_eV": 3.28, "lowest_plasmon_eV": null, "interband_onset_eV": null, "reflectance_percent": {"450 nm": 59, "550 nm": 65, "633 nm": 66, "650 nm": 66}, "permittivity_at_633_nm": {"ε1": -11, "ε2": 25}, "interband_ε2": {"0.5 eV": 66, "0.75 eV": 49, "1 eV": 54, "1.25 eV": 41, "1.5 eV": 39, "2 eV": 24, "3 eV": 7.9, "5 eV": 6.3}, "plasmonic_quality_−ε1/ε2_at_633_nm": 0.42, "colour_CIELAB": {"L*": 84, "a*": -2, "b*": 6, "C*": 7}, "sunlight_absorbed_by_an_opaque_piece_percent": 36, "daylight_through_a_10_nm_film_percent": 22, "absorption_of_a_small_sphere_in_water_um2_per_um3": {"400 to 700 nm": 20, "700 to 1350 nm": 3.6}, "mean_interband_ε2_from_800_to_2500_nm": 48}, "ground_state": {"method": "r²SCAN", "program": "our DFT code", "energy_above_hull_meV_per_atom": 12, "magnetic_order_without_4f_moments": "ferromagnetic"}, "notes_on_the_results": {"notes": ["The mean ε₁ first rises through zero at 0.65 eV, but with an ε₂ of 54 that is too damped to count as a plasmon. The mean ε has no plasmon up to 24 eV.", "Up to 8 eV, the mean ε₂ of the transitions between bands has a local peak of 8.4 at 5.8 eV. It is already over 1 at 0.3 eV, the lowest energy that is looked at, so no onset is given.", "The absorption of a small sphere of it in water has no strong, clear peak between 0.5 and 5 eV, but rises to 69 μm² per μm³ by 5 eV. The sphere's plasmon needs ε₁ near −3.5 and a small ε₂.", "The remaining notes are on the crystal's structure and ground state.", "DFT often gives a metal weak moments, outside its 4f shells, that the real one lacks, so this one's may not be real."]}, "run_times": {"this_property": ["Our DFT code, r²SCAN single point with independent-particle optics (6 atoms, 10×10×10 k-mesh, 51 empty bands, spin-polarised): 10 min on 4 vCPUs (AMD EPYC)."]}}